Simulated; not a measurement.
{"formula": "Ca5CuO6", "space_group": "C2/m", "property": "band gap", "method": {"name": "HSE06, without phonons or spin–orbit coupling", "program": "dft", "known_error": "In our tests on nine magnetic oxides of copper, HSE06's gap was always wider than the measured one, by 1.4 eV on average."}, "notes": ["Whether the gap is direct is judged in the zone of the magnetic cell, which is twice as large as the crystal's primitive cell and folds its bands.", "Excitations within a partly filled d shell can absorb light far below this gap.", "The remaining notes are on the crystal's structure and ground state.", "r²SCAN can choose the wrong magnetic order, or give one to a crystal that really has none."], "caution": "The crystal's structure or ground state is in some doubt; see the notes after the results.", "structure": {"cell": {"a": 5.713, "b": 10.109, "c": 5.704, "beta": 107.64}, "sites": [["Ca", "2a", 0, 0, 0], ["Ca", "4g", 0, 0.3359, 0], ["Ca", "4h", 0, 0.1698, 0.5], ["Cu", "2d", 0, 0.5, 0.5], ["O", "4i", 0.2747, 0, 0.7223], ["O", "8j", 0.2428, 0.1662, 0.2427]], "relaxed_in": "r²SCAN", "starting_structure": "a calculated one from the Alexandria database"}, "values": {"band_gap_eV": 3.01, "gap_type": "indirect", "least_direct_gap_eV": 3.08, "sizes_of_the_largest_moments_within_atomic_spheres_μB": {"Cu": 0.74}}, "ground_state": {"method": "r²SCAN", "program": "dft", "energy_above_hull_meV_per_atom": 94, "band_gap_eV": 0.9, "magnetic_order": "antiferromagnetic", "kind_of_order_is_decided_in_this_method": false}, "notes_on_the_results": {"notes": ["The remaining notes are on the crystal's structure and ground state.", "The magnetic order is undecided, since the lowest states are too close to rank with confidence.", "The gap depends on the order: in r²SCAN and on the same k-points, another state, with a net moment of 1.0 μB per formula unit, has a gap that is 0.10 eV narrower."]}, "run_times": {"this_property": ["HSE06 single point with band energies (24 atoms, 24 k-points, bands at 2 k-points, spin-polarised): 35 s on 16 vCPUs (AMD EPYC)."]}}